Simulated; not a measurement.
{"formula": "K2BiPuO6", "space_group": "Fm-3m", "property": "altermagnetism and spin splitting", "method": {"name": "r²SCAN+U (U = 1 eV on Pu)", "program": "dft", "known_error": "Its classing of a given order agreed with a second analysis for all 137 antiferromagnets in our tests, so it is as sure as the calculated order and structure."}, "notes": ["In the calculated order, spins are opposed in half of the Pu–Pu pairs at 6.08 Å and in all at 8.60 Å. The real crystal's pattern can be another.", "The values leave out spin–orbit coupling.", "The remaining notes are on the crystal's structure and ground state.", "The moments on plutonium are the spins alone, without the orbital moment, which opposes the spin and is usually as large or larger. The real moments on plutonium, and their order, may be quite different, or they may vanish.", "The ground state's two gaps alone don't show whether spin–orbit coupling has inverted the bands.", "With spin–orbit coupling a gap in r²SCAN+U is usually too narrow, unless the bands are inverted, so it needn't be nearer the real one than the gap without.", "r²SCAN+U can choose the wrong magnetic order, or give one to a crystal that really has none."], "values": {"is_altermagnet": false, "largest_spin_moment_within_a_sphere_μB": 1.45}, "structure": {"cell": {"a": 8.602}, "sites": [["K", "8c", 0.25, 0.25, 0.25], ["Bi", "4a", 0, 0, 0], ["Pu", "4b", 0.5, 0.5, 0.5], ["O", "24e", 0.2658, 0, 0]], "relaxed_in": "r²SCAN+U (U = 1 eV on Pu)", "starting_structure": "a calculated one from the Alexandria database"}, "ground_state": {"method": "r²SCAN+U", "program": "dft", "energy_above_hull_meV_per_atom": 28, "magnetic_order": "antiferromagnetic"}, "notes_on_the_results": {"notes": ["It isn't an altermagnet, since a translation takes one spin's atoms to the other's, which makes the two spins' bands the same at every k-point. None of the orders that were searched is one."]}}